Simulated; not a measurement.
{"formula": "Mg2NiAg", "space_group": "P4/mmm", "property": "orbital make-up of the electronic states", "method": {"name": "r²SCAN, with Löwdin's projections of the states", "program": "our DFT code", "known_error": "In our tests on 61 crystals, our DFT code and VASP agreed within 0.05 eV on a centre and 1 point on a share nine times in ten, but another choice of orbitals often changes a share by 10 to 60% of itself, and typically moves a centre by 0.1 eV, or by 0.3 for an early metal's d and 0.7 for a metal's p."}, "notes": ["Our DFT code projects the states on free atoms' orbitals, made orthogonal by Löwdin's method, and our own script averages over energy, so counts and shares are approximate.", "A shell's centre is the mean energy of the middle 80% of its filled states, over all its element's atoms, and its marks are the means around their 10% and 90% points. Its count includes its share of the bonds, so a formally empty shell has one too.", "Energies are from the Fermi level, and states are counted down to −12 eV. A shell may have gaps between its marks, so its centre is a mean and needn't be a level. Weight in a distant band can pull a mark far out, and the centre too.", "Densities of states are of both spins, and are converged to about 5%, except beside narrow peaks and in dips. Those at the Fermi level are averaged over about 0.1 eV, so beside a steep edge they take in its tail."], "caution": "Some of these results are doubtful; see the notes after them.", "values": {"filled_shells": {"Ni 3d": {"electrons_per_atom": 9.1, "centre_eV": -1.75, "lower_mark_eV": -2.6, "upper_mark_eV": -1.0}, "Ag 4d": {"electrons_per_atom": 9.9, "centre_eV": -5.37, "lower_mark_eV": -6.1, "upper_mark_eV": -4.5}}, "states_at_the_fermi_level_per_eV_per_atom": 0.34, "mean_states_per_eV_per_atom_in_ranges_from_the_fermi_level": {"−1.5 to 0 eV": 0.77, "−0.3 to 0 eV": 0.31, "0 to 0.3 eV": 0.41, "0 to 1.5 eV": 0.32}, "shares_at_the_fermi_level_percent": {"Ni 3d": 30, "Ag 4d": 2, "the rest": 68}, "states_at_the_fermi_level_per_eV_per_atom_of_its_element": {"Ni 3d": 0.4, "Ag 4d": 0.03}}, "structure": {"cell": {"a": 3.062, "c": 6.785}, "sites": [["Mg", "2g", 0, 0, 0.2217], ["Ni", "1c", 0.5, 0.5, 0], ["Ag", "1d", 0.5, 0.5, 0.5]], "relaxed_in": "r²SCAN", "starting_structure": "a calculated one, made by putting other elements into a structure from the Materials Project or the Crystallography Open Database and relaxing it with the learned potential PET-OMat"}, "ground_state": {"method": "r²SCAN", "program": "our DFT code", "energy_above_hull_meV_per_atom": 42, "magnetic_order": "antiferromagnetic", "kind_of_order_is_decided_in_this_method": false}, "notes_on_the_results": {"notes": ["Within 1.5 eV of the Fermi level the density of states, per eV and atom and averaged over about 0.1 eV, is highest (2.06) at the lower end of that range. Within 1.5 eV of the Fermi level it is lowest (0.25) at the upper end of that range.", "The rest of the states lies in shells that aren't named, such as most elements' outer s, or in no orbital, as between the atoms. At the Fermi level it is so large that the named shells are a poor description. Most metals' empty p shells aren't projected on, so their neighbours' counts and shares take in part of that weight.", "The remaining notes are on the crystal's structure and ground state.", "Learned potentials relaxed some other structures of this formula and put them higher, and DFT didn't calculate them, so one may still be lower.", "The magnetic order is undecided, since the lowest states are too close to rank with confidence. DFT often gives a metal weak moments that the real one lacks, so this one's may not be real."]}, "run_times": {"this_property": ["Our DFT code, r²SCAN single point with density of states (8 atoms, 432 k-points, 2,205-point k-mesh for the density of states, spin-polarised): 15 s on 16 vCPUs (AMD EPYC)."]}}